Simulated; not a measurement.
{"material": "Hf0.5Zr0.5O2 with Ca on 3.12% of the cation sites and compensating vacancies on 1.56% of the O sites, as a (001) film at -2% biaxial strain", "series": ["Hf0.5Zr0.5O2 with 1 X on cation sites and 1 anion vacancy, in a cell of 32 formula units, as a (001) film at -2% strain: the element X changes", "Hf0.5Zr0.5O2 with 1 Ca on cation sites and 1 anion vacancy, in a cell of 32 formula units, as a (001) film: the strain changes", "Fluorite oxides with 1 Ca on cation sites and 1 anion vacancy, in a cell of 32 formula units, as a (001) film at -2% strain: the host changes", "Hf0.5Zr0.5O2 with n Ca on cation sites and n anion vacancies, in a cell of 32 formula units, as a (001) film at -2% strain: the number n changes"], "method": "Plane-wave PAW DFT in our DFT code, with static nuclei, in a neutral periodic cell of 32 formula units, Zr16Hf15CaO63. Structures were searched with the learned potential PET-MAD, which also proposed the steps, and relaxed on r²SCAN+rVV10's forces at the k-point (¼, ¼, ¼). Values in r²SCAN, PBEsol and LDA are each relaxed again in that functional, on its own lattice, and HSE06's are single points on the r²SCAN+rVV10 structures. Energies, gaps and charges are taken on four k-points that include Γ, after a search for lower electronic states, which also tries spin in the main method, and in the others if the gap is narrow. A gap is between the last filled and the first empty level there, a defect's included. The smooth cutoff is centred at 570 eV, or 510 eV in HSE06. The film is a bulk cell with no surfaces, whose plane is held at this strain from the same composition's stress-free polar phase (positive is tensile). It can stretch and shear out of that plane. The polar phase's long axis is a, its polar and spacer layers alternate along b, and its polar axis is c. Space groups are those of the pure oxides. Each phase was tested for a plateau by relaxing its atoms further, towards 0.001 eV/Å, and then its cell if they moved, and any fall of over 0.5 meV per formula unit was kept. The cations are in one fixed quasi-random arrangement. Coordinations are Hoppe's effective ones, with their weighted bond lengths. PET-MAD tried each compensating vacancy or guest anion on each site in turn, separately in each stress-free phase. The search for the tetragonal phase leans against forms in which Hf and Zr lose their eighth bond, and of two searches for a sevenfold phase, one that keeps it whole is preferred to one that half collapses. Each rival phase is clamped to the same plane, in the lowest of the orientations that fit it best. The polar phase has the film's named orientation, and is listed again in its own lowest one, which is the fair match for its rivals. Lattices are in the first one's axes. The orientations that are tried follow the pure phase's shape and symmetry, so with dopants or vacancies an untried one can lie lower. The other methods keep the main one's orientations, which needn't be their lowest, as the functionals differ in how far they favour a denser one. A phase that wasn't found may last in an orientation that fits less well. Two cells' levels are lined up by the mean electrostatic potential at their O atoms. There is no vibrational, surface or interface energy.", "known_errors": ["The checks against measurements give mean differences, for r²SCAN+rVV10 unless another method is named. Our marks were set beforehand. A value's is in brackets, and changes between compositions or stresses have to be within 50% of their size, with 80% going the right way.", "The polar phase's lattice constants, against measured ones of HfO2 with Ce, Y or Zr and of ZrO2: 0.6% off on 16 values (mark 1%). This met our marks.", "The HSE06 gap, against a film of Hf0.5Zr0.5O2: 6% too high on 1 value (mark 10%). This met our marks.", "The tetragonal phase's energy over the monoclinic's at 0 K, against the heats of that change in hot HfO2 and ZrO2: 28% too high on 2 values (mark 30%); the change is 98% off. This missed our marks.", "Whether the dopants with which one lab found a high remanent polarisation (Y, La, Sr, Ba, Nd, Sm and Er) favour polar over monoclinic HfO2, at 6.25%, more than those with a low one (Al, Ga, In, Mg, Co and Ni): 42 of 42 pairs go the right way. This met our marks. The order within either group wasn't tested.", "Which way HfO2's phases move with more Y, Sr, Ba, Mg or Ce, against experiment: 5 of 6 go the right way. This met our marks. The wrong one is Mg's.", "Other dopants weren't checked, nor the effects of vacancies or strain.", "VASP's r²SCAN+rVV10 differs by 6% on 23 energies (of 36 meV per formula unit on average).", "In undoped crystals, on 33 energies (of 47 meV per formula unit on average), the differences from the RPA are 6% for r²SCAN+rVV10, 33% for r²SCAN, 13% for PBEsol, 35% for LDA and 50% for HSE06.", "A doped cell's stress-free phases are searched twice, the second time harder. So a lower form may remain.", "Another quasi-random arrangement of the dopants changed 84 energies between phases by 24% on average, and 28 meV per formula unit at most."], "energy_over_the_polar_phase_meV_per_formula_unit": {"monoclinic (P2₁/c)": {"r²SCAN+rVV10": -20.6, "r²SCAN": -35.9, "PBEsol": -35.8, "LDA": -22.8, "HSE06": -42.9, "methods_agree_on_the_sign": "yes"}, "antipolar orthorhombic (Pbca)": {"r²SCAN+rVV10": -46.3, "r²SCAN": -41.8, "PBEsol": -41.9, "LDA": -45.3, "HSE06": -43.7, "methods_agree_on_the_sign": "yes"}, "tetragonal (P4₂/nmc)": {"r²SCAN+rVV10": 29.0, "r²SCAN": 33.6, "PBEsol": 26.8, "LDA": 11.8, "HSE06": 27.5, "methods_agree_on_the_sign": "yes"}, "best-oriented polar": {"r²SCAN+rVV10": -25.0, "r²SCAN": -23.7, "PBEsol": -23.7, "LDA": -25.4, "HSE06": -27.9, "methods_agree_on_the_sign": "yes"}}, "lowest_of_these": {"r²SCAN+rVV10": "antipolar", "r²SCAN": "antipolar", "PBEsol": "antipolar", "LDA": "antipolar", "HSE06": "antipolar or monoclinic (within 2 meV)"}, "changes": {"from": "Hf0.5Zr0.5O2 with Ca on 3.12% of the cation sites and compensating vacancies on 1.56% of the O sites, as a (001) film at 0% biaxial strain", "the monoclinic (P2₁/c) phase's energy over that of the polar phase in the film's named orientation, in meV per formula unit": {"r²SCAN+rVV10": 5.9, "r²SCAN": 4.4, "PBEsol": 6.8, "LDA": 8.6, "HSE06": 6.0, "methods_agree_on_the_sign": "yes"}, "the antipolar orthorhombic (Pbca) phase's energy over that of the polar phase in the film's named orientation, in meV per formula unit": {"r²SCAN+rVV10": -33.0, "r²SCAN": -31.7, "PBEsol": -31.2, "LDA": -33.1, "HSE06": -35.1, "methods_agree_on_the_sign": "yes"}, "the tetragonal (P4₂/nmc) phase's energy over that of the polar phase in the film's named orientation, in meV per formula unit": {"r²SCAN+rVV10": -13.2, "r²SCAN": -11.0, "PBEsol": -14.2, "LDA": -20.1, "HSE06": -16.0, "methods_agree_on_the_sign": "yes"}, "the best-oriented polar phase's energy over that of the polar phase in the film's named orientation, in meV per formula unit": {"r²SCAN+rVV10": -25.0, "r²SCAN": -23.7, "PBEsol": -23.7, "LDA": -25.4, "HSE06": -27.9, "methods_agree_on_the_sign": "yes"}, "the polar phase's gap, in eV": {"r²SCAN+rVV10": 0.07, "r²SCAN": 0.07, "PBEsol": 0.05, "LDA": 0.05, "HSE06": 0.06, "methods_agree_on_the_sign": "yes"}, "the polar phase's last filled and first empty levels, in eV": {"HSE06": [0.02, 0.09]}}, "phases": {"polar orthorhombic (Pca2₁)": {"search": "PET-MAD relaxed 17 starts, of which 17 kept this phase, and r²SCAN+rVV10 refined 1.", "r²SCAN+rVV10": {"a_b_c_A": [5.148, 4.944, 5.153], "angles_deg": [89.8, 90.2, 90.0], "volume_per_cation_site_A3": 32.79, "by_element": {"Ca": {"coordination": 5.9, "bond_A": 2.276, "bader_charge_e": 1.57}, "Hf": {"coordination": 6.7, "bond_A": 2.113, "bader_charge_e": 2.72}, "Zr": {"coordination": 6.7, "bond_A": 2.128, "bader_charge_e": 2.68}, "O": {"coordination": 3.4, "bond_A": 2.121, "bader_charge_e": -1.35}}, "mean_anion_shifts_from_fluorite_A": {"tetragonal_along_a": 0.331, "polar_along_c": 0.288, "antipolar_along_c": 0.285}, "mean_stress_in_the_plane_GPa": -9.8, "rms_shift_from_the_pure_phase_A": 0.09}, "r²SCAN": {"a_b_c_A": [5.164, 4.954, 5.166], "angles_deg": [89.8, 90.2, 90.0]}, "PBEsol": {"a_b_c_A": [5.14, 4.938, 5.148], "angles_deg": [89.8, 90.2, 90.0]}, "LDA": {"a_b_c_A": [5.095, 4.901, 5.109], "angles_deg": [89.8, 90.2, 90.0]}, "gap_eV": {"r²SCAN+rVV10": 4.03, "r²SCAN": 4.1, "PBEsol": 3.61, "LDA": 3.58, "HSE06": 5.17}, "lowest_sites_found": [{"what": "anion vacancy", "bonded_sites": ["Ca", "Hf", "Zr"], "nearest_dopant_A": 2.0}]}, "monoclinic (P2₁/c)": {"search": "PET-MAD relaxed 20 starts, of which 20 kept this phase, and r²SCAN+rVV10 refined 4.", "r²SCAN+rVV10": {"a_b_c_A": [5.148, 4.944, 5.363], "angles_deg": [97.9, 90.0, 90.0], "volume_per_cation_site_A3": 33.8, "by_element": {"Ca": {"coordination": 5.8, "bond_A": 2.251, "bader_charge_e": 1.56}, "Hf": {"coordination": 6.6, "bond_A": 2.106, "bader_charge_e": 2.71}, "Zr": {"coordination": 6.5, "bond_A": 2.119, "bader_charge_e": 2.67}, "O": {"coordination": 3.4, "bond_A": 2.115, "bader_charge_e": -1.35}}, "mean_stress_in_the_plane_GPa": -9.7}, "r²SCAN": {"a_b_c_A": [5.164, 4.954, 5.393], "angles_deg": [98.1, 90.0, 90.0]}, "PBEsol": {"a_b_c_A": [5.14, 4.938, 5.372], "angles_deg": [98.3, 90.0, 90.0]}, "LDA": {"a_b_c_A": [5.095, 4.901, 5.323], "angles_deg": [98.3, 90.0, 90.0]}, "gap_eV": {"r²SCAN+rVV10": 4.18, "r²SCAN": 4.29, "PBEsol": 3.77, "LDA": 3.7, "HSE06": 5.33}, "last_filled_and_first_empty_levels'_shifts_from_the_polar_phase_eV": {"HSE06": [-0.08, 0.07]}, "lowest_sites_found": [{"what": "anion vacancy", "bonded_sites": ["Ca", "Hf", "Zr"], "nearest_dopant_A": 2.0}]}, "antipolar orthorhombic (Pbca)": {"search": "PET-MAD relaxed 17 starts, of which 17 kept this phase, and r²SCAN+rVV10 refined 1.", "r²SCAN+rVV10": {"a_b_c_A": [5.148, 4.944, 5.257], "angles_deg": [89.8, 89.9, 90.0], "volume_per_cation_site_A3": 33.45, "by_element": {"Ca": {"coordination": 6.0, "bond_A": 2.304, "bader_charge_e": 1.58}, "Hf": {"coordination": 6.7, "bond_A": 2.127, "bader_charge_e": 2.72}, "Zr": {"coordination": 6.7, "bond_A": 2.147, "bader_charge_e": 2.69}, "O": {"coordination": 3.4, "bond_A": 2.137, "bader_charge_e": -1.36}}, "mean_stress_in_the_plane_GPa": -0.2}, "r²SCAN": {"a_b_c_A": [5.164, 4.954, 5.268], "angles_deg": [89.8, 89.9, 90.0]}, "PBEsol": {"a_b_c_A": [5.14, 4.938, 5.25], "angles_deg": [89.8, 89.9, 90.0]}, "LDA": {"a_b_c_A": [5.095, 4.901, 5.209], "angles_deg": [89.8, 89.9, 90.0]}, "gap_eV": {"r²SCAN+rVV10": 4.32, "r²SCAN": 4.4, "PBEsol": 3.85, "LDA": 3.79, "HSE06": 5.48}, "last_filled_and_first_empty_levels'_shifts_from_the_polar_phase_eV": {"HSE06": [-0.15, 0.16]}, "lowest_sites_found": [{"what": "anion vacancy", "bonded_sites": ["Ca", "Hf", "Hf"], "nearest_dopant_A": 2.0}]}, "tetragonal (P4₂/nmc)": {"search": "PET-MAD relaxed 18 starts, of which 18 kept this phase, and r²SCAN+rVV10 refined 2.", "r²SCAN+rVV10": {"a_b_c_A": [5.148, 4.944, 5.201], "angles_deg": [90.2, 89.8, 90.0], "volume_per_cation_site_A3": 33.09, "by_element": {"Ca": {"coordination": 6.7, "bond_A": 2.312, "bader_charge_e": 1.58}, "Hf": {"coordination": 6.5, "bond_A": 2.128, "bader_charge_e": 2.73}, "Zr": {"coordination": 6.6, "bond_A": 2.147, "bader_charge_e": 2.69}, "O": {"coordination": 3.3, "bond_A": 2.141, "bader_charge_e": -1.36}}, "mean_stress_in_the_plane_GPa": -3.4, "rms_shift_from_the_pure_phase_A": 0.12, "share_of_Hf_and_Zr_with_eight_bonds_of_those_that_vacancies_allow": 1.0}, "r²SCAN": {"a_b_c_A": [5.164, 4.954, 5.226], "angles_deg": [90.3, 89.7, 90.0]}, "PBEsol": {"a_b_c_A": [5.14, 4.938, 5.186], "angles_deg": [90.2, 89.8, 90.0]}, "LDA": {"a_b_c_A": [5.095, 4.901, 5.12], "angles_deg": [90.2, 90.0, 90.0]}, "gap_eV": {"r²SCAN+rVV10": 4.42, "r²SCAN": 4.46, "PBEsol": 3.96, "LDA": 3.92, "HSE06": 5.57}, "last_filled_and_first_empty_levels'_shifts_from_the_polar_phase_eV": {"HSE06": [-0.02, 0.38]}, "lowest_sites_found": [{"what": "anion vacancy", "bonded_sites": ["Ca", "Hf", "Hf", "Zr"], "nearest_dopant_A": 2.1}]}, "best-oriented polar": {"search": "PET-MAD relaxed 18 starts, of which 18 kept this phase, and r²SCAN+rVV10 refined 1.", "r²SCAN+rVV10": {"a_b_c_A": [5.148, 4.944, 5.276], "angles_deg": [89.9, 90.2, 90.0], "volume_per_cation_site_A3": 33.57, "by_element": {"Ca": {"coordination": 5.9, "bond_A": 2.296, "bader_charge_e": 1.58}, "Hf": {"coordination": 6.7, "bond_A": 2.126, "bader_charge_e": 2.73}, "Zr": {"coordination": 6.6, "bond_A": 2.14, "bader_charge_e": 2.68}, "O": {"coordination": 3.4, "bond_A": 2.134, "bader_charge_e": -1.36}}, "mean_stress_in_the_plane_GPa": -1.2}, "r²SCAN": {"a_b_c_A": [5.164, 4.954, 5.291], "angles_deg": [89.9, 90.2, 90.0]}, "PBEsol": {"a_b_c_A": [5.14, 4.938, 5.267], "angles_deg": [89.9, 90.2, 90.0]}, "LDA": {"a_b_c_A": [5.095, 4.901, 5.223], "angles_deg": [89.9, 90.2, 90.0]}, "gap_eV": {"r²SCAN+rVV10": 4.02, "r²SCAN": 4.08, "PBEsol": 3.61, "LDA": 3.58, "HSE06": 5.16}, "last_filled_and_first_empty_levels'_shifts_from_the_polar_phase_eV": {"HSE06": [-0.05, -0.06]}}, "non-polar orthorhombic (Pbcn)": {"not_found": "It wasn't found without stress, so it wasn't tried as a film."}}, "r²SCAN+rVV10_structure_of_the_polar_phase": {"cell_A": [[10.296, 0.0, 0.0], [0.0, 9.888, 0.0], [-0.033, 0.028, 10.306]], "fractional_positions": {"Ca": "0.0103 0.0048 0.0068", "Hf": "0.0185 0.0113 0.4966; 0.9847 0.2392 0.7487; 0.0184 0.5071 0.4979; 0.9843 0.7405 0.2544; 0.2677 0.2405 0.4995; 0.2700 0.7422 0.4997; 0.4827 0.2412 0.2498; 0.4838 0.2396 0.7493; 0.5114 0.5056 0.0016; 0.5176 0.5093 0.5022; 0.4817 0.7408 0.2514; 0.7368 0.0131 0.7470; 0.7684 0.2406 0.9983; 0.7684 0.2406 0.4994; 0.7486 0.7370 0.0119", "Zr": "0.9859 0.2407 0.2477; 0.0139 0.5142 0.0014; 0.9910 0.7360 0.7338; 0.2338 0.0110 0.2511; 0.2314 0.0112 0.7498; 0.2626 0.2381 0.9982; 0.2345 0.5106 0.2489; 0.2350 0.5065 0.7512; 0.2664 0.7433 0.9979; 0.5183 0.0116 0.9991; 0.5176 0.0117 0.4989; 0.4847 0.7415 0.7496; 0.7367 0.0143 0.2464; 0.7339 0.5058 0.2540; 0.7358 0.5078 0.7556; 0.7650 0.7425 0.5021", "O": "0.1335 0.1505 0.1287; 0.1212 0.1501 0.3767; 0.1300 0.1483 0.6218; 0.1251 0.1571 0.8686; 0.0638 0.4175 0.1819; 0.1852 0.4122 0.4323; 0.0657 0.4127 0.6800; 0.1853 0.4174 0.9380; 0.1284 0.6546 0.1246; 0.1209 0.6483 0.3759; 0.1345 0.6455 0.6209; 0.1139 0.6469 0.8718; 0.0679 0.9127 0.2078; 0.1899 0.9162 0.4421; 0.0622 0.9143 0.6801; 0.1788 0.9007 0.9187; 0.3839 0.1039 0.1238; 0.3711 0.1061 0.3752; 0.3823 0.1049 0.6244; 0.3711 0.1010 0.8742; 0.3157 0.3389 0.1840; 0.4359 0.3396 0.4332; 0.3162 0.3376 0.6811; 0.4341 0.3379 0.9285; 0.3810 0.6033 0.1262; 0.3704 0.6043 0.3760; 0.3829 0.6032 0.6248; 0.3673 0.6044 0.8759; 0.3190 0.8406 0.1795; 0.4365 0.8401 0.4288; 0.3167 0.8382 0.6800; 0.4399 0.8390 0.9325; 0.6297 0.1504 0.1235; 0.6214 0.1494 0.3732; 0.6318 0.1498 0.6241; 0.6197 0.1473 0.8740; 0.5638 0.4112 0.1827; 0.6844 0.4122 0.4346; 0.5668 0.4131 0.6859; 0.6853 0.4164 0.9369; 0.6258 0.6439 0.1311; 0.6176 0.6483 0.3786; 0.6342 0.6455 0.6297; 0.6134 0.6446 0.8806; 0.5737 0.9062 0.1765; 0.6870 0.9134 0.4296; 0.5683 0.9127 0.6811; 0.7021 0.9130 0.9296; 0.8744 0.1146 0.1286; 0.8715 0.1038 0.3753; 0.8820 0.1038 0.6218; 0.8657 0.1126 0.8683; 0.8173 0.3449 0.1762; 0.9331 0.3404 0.4295; 0.8148 0.3401 0.6781; 0.9286 0.3526 0.9199; 0.8764 0.6071 0.1264; 0.8693 0.6050 0.3770; 0.8834 0.5999 0.6254; 0.8698 0.6437 0.8810; 0.8276 0.8478 0.1649; 0.9359 0.8366 0.4364; 0.8192 0.8401 0.6851"}}, "run_times": ["one phase's search with PET-MAD, and its r²SCAN+rVV10 relaxations in our DFT code, 5 runs (95 atoms): 426 to 1,090 s each on 4 vCPUs (AMD EPYC).", "one phase's search with PET-MAD, and its r²SCAN+rVV10 relaxations in our DFT code, 5 runs (95 atoms): 590 to 1,316 s each on 8 vCPUs (AMD EPYC).", "tighter r²SCAN+rVV10 relaxations of the phases in our DFT code, 6 runs (95 atoms): 67 to 253 s each on 8 vCPUs (AMD EPYC, Intel Xeon).", "one phase's r²SCAN+rVV10 relaxations in our DFT code as a clamped film, with starts and steps from PET-MAD, 5 runs (95 atoms): 173 to 447 s each on 8 vCPUs (AMD EPYC, Intel Xeon).", "r²SCAN+rVV10 single points in our DFT code, with a search for lower electronic states and Bader charges (95 atoms): 2,020 s on 8 vCPUs (AMD EPYC).", "the phases, bands and saddle relaxed again in r²SCAN, in our DFT code, with steps from PET-MAD (95 atoms): 2,537 s on 8 vCPUs (Intel Xeon).", "tighter r²SCAN relaxations of the phases in our DFT code (95 atoms): 800 s on 8 vCPUs (Intel Xeon).", "r²SCAN single points in our DFT code, with a search for lower electronic states (95 atoms): 905 s on 8 vCPUs (AMD EPYC).", "the phases, bands and saddle relaxed again in PBEsol, in our DFT code, with steps from PET-MAD (95 atoms): 4,865 s on 8 vCPUs (Intel Xeon).", "tighter PBEsol relaxations of the phases in our DFT code (95 atoms): 270 s on 8 vCPUs (AMD EPYC).", "PBEsol single points in our DFT code, with a search for lower electronic states (95 atoms): 159 s on 8 vCPUs (AMD EPYC).", "the phases, bands and saddle relaxed again in LDA, in our DFT code, with steps from PET-MAD (95 atoms): 1,403 s on 8 vCPUs (AMD EPYC).", "tighter LDA relaxations of the phases in our DFT code (95 atoms): 214 s on 8 vCPUs (AMD EPYC).", "LDA single points in our DFT code, with a search for lower electronic states (95 atoms): 587 s on 8 vCPUs (Intel Xeon).", "HSE06 single points in our DFT code, with a search for lower electronic states (95 atoms): 2,731 s on 16 vCPUs (AMD EPYC)."]}